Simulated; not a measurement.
{"formula": "NiZn", "space_group": "P4/mmm", "property": "Seebeck coefficient against doping and temperature", "of": {"carriers": "holes"}, "method": {"name": "Boltzmann equation at a constant relaxation time, on r²SCAN's bands with spin–orbit coupling", "program": "The DFT code and BoltzTraP2 26.3.1", "known_error": "In our tests on six undoped semimetals at 300 K, it had the wrong sign in four, and missed the measured coefficients by 9 to 177 μV/K. In later tests with the DFT code on ScAs and WSi₂, whose bands overlap by over 1 eV, it had the right signs, and missed their small coefficients by up to 7 μV/K. Our only test on a doped crystal whose bands overlap by over 0.1 eV in r²SCAN was Cu₃SbSe₄, which is really a semiconductor, and there it missed measured coefficients by up to 340 μV/K."}, "notes": ["Each mass is that of one parabolic band with as many holes and the same conductivity or Seebeck coefficient. Those are of the holes alone, and count the undoped crystal's own among them. The Seebeck mass is null where no such band was found.", "The values without an axis are for grains of all orientations side by side.", "While one sign of carrier conducts, the coefficient depends on how the relaxation time changes with energy, and not on its length. The second set of values has scattering in proportion to the density of states, which in doped crystals missed measurements by more, nearly always falling short, and sometimes had the wrong sign. Among undoped semimetals it had the measured sign in CoSi, NbP, NbAs, TaAs and ScAs, but on r²SCAN's bands not in Fe₂VAl.", "Doping only moves the Fermi level in the static crystal's bands, which is crude at 10²¹ per cm³. Phonon drag and polarons are left out, and whether the crystal can be so doped or so heated isn't calculated."], "caution": "Some of these results are doubtful; see the notes after them.", "values": {"net_doping_per_cm3": [1e+18, 1e+19, 1e+20, 1e+21], "seebeck_coefficient_microvolt_per_K": {"300 K": [-3, -3, -3, -3], "600 K": [-7, -7, -7, -7], "900 K": [-10, -10, -10, -10]}, "seebeck_coefficient_with_scattering_by_density_of_states_microvolt_per_K": {"300 K": [-4, -4, -4, -5], "600 K": [-9, -9, -9, -11], "900 K": [-13, -13, -13, -17]}, "seebeck_coefficient_by_axis_microvolt_per_K": {"a": {"300 K": [-3, -3, -3, -3], "600 K": [-6, -6, -6, -6], "900 K": [-10, -10, -10, -9]}, "c": {"300 K": [-4, -4, -4, -4], "600 K": [-7, -7, -7, -8], "900 K": [-11, -11, -11, -12]}}, "conductivity_over_relaxation_time_1e18_per_ohm_m_s": {"300 K": [860, 860, 860, 840], "600 K": [860, 860, 860, 840], "900 K": [860, 860, 860, 850]}, "conductivity_over_relaxation_time_by_axis_1e18_per_ohm_m_s": {"a": {"300 K": [630, 630, 630, 620], "600 K": [630, 630, 630, 620], "900 K": [630, 630, 630, 620]}, "c": {"300 K": [1300, 1300, 1300, 1300], "600 K": [1300, 1300, 1300, 1300], "900 K": [1300, 1300, 1300, 1300]}}, "undoped_seebeck_coefficient_microvolt_per_K": {"300 K": -3, "600 K": -7, "900 K": -10}, "undoped_seebeck_coefficient_with_scattering_by_density_of_states_microvolt_per_K": {"300 K": -4, "600 K": -9, "900 K": -13}, "undoped_seebeck_coefficient_by_axis_microvolt_per_K": {"a": {"300 K": -3, "600 K": -6, "900 K": -10}, "c": {"300 K": -4, "600 K": -7, "900 K": -11}}, "undoped_conductivity_over_relaxation_time_1e18_per_ohm_m_s": {"300 K": 860, "600 K": 860, "900 K": 860}, "undoped_conductivity_over_relaxation_time_by_axis_1e18_per_ohm_m_s": {"a": {"300 K": 630, "600 K": 630, "900 K": 630}, "c": {"300 K": 1300, "600 K": 1300, "900 K": 1300}}, "undoped_carriers_of_each_sign_per_cm3": {"300 K": 1.2e+22, "600 K": 1.2e+22, "900 K": 1.2e+22}, "fermi_level_below_the_valence_band_top_eV": {"300 K": [5.61, 5.61, 5.61, 5.65], "600 K": [5.61, 5.61, 5.61, 5.65], "900 K": [5.61, 5.61, 5.61, 5.65]}, "conductivity_mass_in_electron_masses": {"300 K": [0.79, 0.79, 0.79, 0.81], "600 K": [0.79, 0.79, 0.79, 0.81], "900 K": [0.79, 0.79, 0.79, 0.82]}, "seebeck_mass_in_electron_masses": {"300 K": [null, null, null, null], "600 K": [null, null, null, null], "900 K": [null, null, null, null]}, "overlap_of_these_bands_eV": 6.49}, "structure": {"cell": {"a": 2.692, "c": 3.192}, "sites": [["Ni", "1a", 0, 0, 0], ["Zn", "1d", 0.5, 0.5, 0.5]], "relaxed_in": "r²SCAN", "starting_structure": "a measured one from the Crystallography Open Database"}, "ground_state": {"method": "r²SCAN", "program": "dft", "energy_above_hull_meV_per_atom": 0, "magnetic_order": "none"}, "notes_on_the_results": {"notes": ["The undoped crystal's own electrons and holes change the coefficient by 10 μV/K or more up to 10²¹ per cm³ at 300 K, up to 10²¹ at 600 K and up to 10²¹ at 900 K, and the second set's often at heavier doping and lower temperature too. Those values, of which some even have their sign reversed, hang on the overlap, and on giving electrons and holes the same relaxation time.", "The bands have an overlap of 6.49 eV, against an overlap of 6.56 eV without spin–orbit coupling. A narrow gap or an overlap can change much with the method, and these results with it.", "Within 0.3 eV of their top, the valence bands have maxima at A (one valley). Valleys with a barrier of under 15 meV between them count as one.", "BoltzTraP2 interpolated the bands from 689 k-points that symmetry leaves distinct, and misses further points in and around the overlap by about 8 meV.", "If the real crystal has a gap, even HSE06 may leave it too narrow or closed, since the structure was relaxed without one, which can move the bonds that set it.", "The undoped values hang on the overlap, and the coefficient above all on the assumption that electrons and holes have the same relaxation time.", "No doping that was calculated gives the coefficient the carriers' own sign, so they have no power factor.", "The remaining notes are on the crystal's structure and ground state.", "Its volume ends 5% smaller than in the measured structure from which it began, which is beyond the usual error."]}, "run_times": {"this_property": ["r²SCAN+SOC single point with band energies, 3 runs (2 atoms, 2,178 k-points): from 16 s (bands at 263 k-points) to 22 s (bands at 286 k-points) on 4 vCPUs, summing to 59 s.", "BoltzTraP2, band interpolation and Boltzmann transport (2 atoms, 10 bands, 689 irreducible k-points): 27 s on 4 vCPUs (AMD EPYC).", "BoltzTraP2, band interpolation and search for valleys (2 atoms, 10 bands, 689 irreducible k-points): 14 s on 4 vCPUs (AMD EPYC).", "Together these used 6.7 vCPU-minutes."]}}